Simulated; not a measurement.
{"formula": "CoGaIO6", "space_group": "P-31c", "property": "Bader charges", "method": {"name": "r²SCAN, with Bader's analysis of the density", "program": "our DFT code", "known_error": "In our tests on over 100 crystals, our DFT code's and VASP's mean charges of an element differed by 0.01 e in the median, and by about 0.3 e at most, in perchlorates, where our DFT code's match a calculation with all the electrons."}, "notes": ["A Bader charge is not an oxidation state: in a salt it's usually smaller, and in an alloy it also counts how the atoms share the space.", "Our own script averages the atoms' charges, and gives any maximum of the density on a bond between two like atoms of a non-metal or metalloid to those atoms.", "The values leave out spin–orbit coupling.", "The remaining notes are on the crystal's structure and ground state.", "r²SCAN can choose the wrong magnetic order, or give one to a crystal that really has none."], "caution": "The crystal's structure or ground state is in some doubt; see the notes after the results.", "values": {"mean_charges_e": {"Co": 1.5, "Ga": 2.02, "I": 3.59, "O": -1.19}, "mean_basin_volumes_Å3": {"Co": 9.5, "Ga": 6.9, "I": 8.5, "O": 12.1}}, "structure": {"cell": {"a": 5.022, "c": 8.902}, "sites": [["Co", "2b", 0, 0, 0], ["Ga", "2c", "1/3", "2/3", 0.25], ["I", "2d", "2/3", "1/3", 0.25], ["O", "12i", 0.0127, 0.3596, 0.6328]], "relaxed_in": "r²SCAN", "starting_structure": "a calculated one from the Alexandria database"}, "ground_state": {"method": "r²SCAN", "program": "our DFT code", "energy_above_hull_meV_per_atom": 86, "magnetic_order": "antiferromagnetic"}, "notes_on_the_results": {"notes": ["The remaining notes are on the crystal's structure and ground state.", "Without a U, the gap in r²SCAN of a compound with moments on an open d shell can be several times too narrow."]}, "run_times": {"this_property": ["Our DFT code, r²SCAN single point with Bader charges (18 atoms, 320 k-points, spin-polarised): 23 s on 16 vCPUs (AMD EPYC)."]}}